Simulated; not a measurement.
{"formula": "SnIrS3", "space_group": "P2_1/m", "property": "orbital make-up of the electronic states", "method": {"name": "r²SCAN+rVV10, with Löwdin's projections of the states", "program": "our DFT code", "known_error": "In our tests on 61 crystals, our DFT code and VASP agreed within 0.05 eV on a centre and 1 point on a share nine times in ten, but another choice of orbitals often changes a share by 10 to 60% of itself, and typically moves a centre by 0.1 eV, or by 0.3 for an early metal's d and 0.7 for a metal's p."}, "notes": ["Our DFT code projects the states on free atoms' orbitals, made orthogonal by Löwdin's method, and our own script averages over energy, so counts and shares are approximate.", "A shell's centre is the mean energy of the middle 80% of its filled states, over all its element's atoms, and its marks are the means around their 10% and 90% points. Its count includes its share of the bonds, so a formally empty shell has one too.", "Energies are from the Fermi level, and states are counted down to −12 eV, or −17 for Sn 5s, Sn 5p and S 3p. A shell may have gaps between its marks, so its centre is a mean and needn't be a level. Weight in a distant band can pull a mark far out, and the centre too.", "Densities of states are of both spins, and are converged to about 5%, except beside narrow peaks and in dips. Those at the Fermi level are averaged over about 0.1 eV, so beside a steep edge they take in its tail.", "The rest of the states lies in shells that aren't named, such as most elements' outer s, or in no orbital, as between the atoms. Most metals' empty p shells aren't projected on, so their neighbours' counts and shares take in part of that weight.", "These states are calculated without spin–orbit coupling, which would split Ir 5d and Sn 5p."], "structure": {"cell": {"a": 6.396, "b": 3.649, "c": 8.635, "beta": 91.84}, "sites": [["Sn", "2e", 0.0813, 0.25, 0.2036], ["Ir", "2e", 0.4193, 0.25, 0.8257], ["S", "2e", 0.1149, 0.25, 0.6598], ["S", "2e", 0.4474, 0.25, 0.3202], ["S", "2e", 0.6986, 0.25, 0.0176]], "relaxed_in": "r²SCAN+rVV10", "starting_structure": "a calculated one from the Alexandria database"}, "values": {"filled_shells": {"Sn 5s": {"electrons_per_atom": 1.6, "centre_eV": -6.54, "lower_mark_eV": -12.3, "upper_mark_eV": -1.0}, "Sn 5p": {"electrons_per_atom": 1.9, "centre_eV": null, "lower_mark_eV": null, "upper_mark_eV": -1.0}, "Ir 5d": {"electrons_per_atom": 7.6, "centre_eV": -3.07, "lower_mark_eV": -6.0, "upper_mark_eV": -1.0}, "S 3p": {"electrons_per_atom": 4.4, "centre_eV": -4.06, "lower_mark_eV": -7.0, "upper_mark_eV": -1.3}}, "states_at_the_fermi_level_per_eV_per_atom": 0.29, "mean_states_per_eV_per_atom_in_ranges_from_the_fermi_level": {"−1.5 to 0 eV": 0.55, "−0.3 to 0 eV": 0.45, "0 to 0.3 eV": 0.2, "0 to 1.5 eV": 0.14}, "shares_at_the_fermi_level_percent": {"S 3p": 46, "Ir 5d": 18, "Sn 5s": 17, "Sn 5p": 12, "the rest": 7}, "states_at_the_fermi_level_per_eV_per_atom_of_its_element": {"Sn 5s": 0.24, "Sn 5p": 0.18, "Ir 5d": 0.27, "S 3p": 0.22}}, "ground_state": {"method": "r²SCAN+rVV10", "program": "our DFT code", "energy_above_hull_meV_per_atom": 120, "magnetic_order": "none"}, "notes_on_the_results": {"notes": ["Part of Sn 5p lies far down, among the s bands, which pull its lower mark down to −14.1 eV, and can pull its centre too, which comes out at −5.89 eV, so neither is given as a value.", "Within 1.5 eV of the Fermi level the density of states, per eV and atom and averaged over about 0.1 eV, is highest (0.98) at −1.30 eV. Within 1.5 eV of the Fermi level it is lowest (0.037) at +1.30 eV."]}, "run_times": {"this_property": ["Our DFT code, r²SCAN+rVV10 single point with density of states (10 atoms, 240 k-points, 1,584-point k-mesh for the density of states): 37 s on 16 vCPUs (AMD EPYC)."]}}